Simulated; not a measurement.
{"formula": "BaCaZn10", "space_group": "Pmmm", "property": "relaxed structure and formation energy", "method": {"name": "r²SCAN", "program": "dft", "known_error": "On alloys and other crystals with few anions or none in our tests, it missed measured formation enthalpies by 0.05 eV per atom and volumes by 1.5% on average. Its competing phases and elements may have used any of our builds. Put on one zero, their energies agreed within 0.13 meV per atom in nine of ten, but about one magnetic run in fifty ended in another state."}, "notes": ["A learned potential took the relaxation's first steps, and DFT finished it. No distortion of lower symmetry was looked for, except any that an order of spins or orbitals brings, so the crystal may be unstable against one.", "The hull is built from a list of measured and predicted phases of these elements, in the same method. Most of those were relaxed by a learned potential and then loosely by DFT, which in a few left the potential's cell as it was.", "The states at the Fermi level are averaged over about 0.1 eV.", "A label such as Zn1 counts that element's sites, in the structure's order.", "The formation energy is relative to bcc Ba, fcc Ca and hcp Zn.", "Our list of phases has no other structure of this formula, so none was compared."], "values": {"formation_energy_eV_per_atom": -0.215, "energy_above_hull_meV_per_atom": 47, "cohesive_energy_eV_per_atom": 1.78, "band_gap_eV": 0.0, "states_at_fermi_level_per_eV_per_atom": 0.34, "unenhanced_sommerfeld_coefficient_mJ_per_K2_per_mol_of_atoms": 0.8, "density_g_per_cm3": 6.26, "volume_Å3_per_atom": 18.37, "magnetic_order": "none", "dimensions_of_bonding": 3, "is_polar": false, "nearest_neighbours_Å": {"Zn–Zn": 2.58, "Ca–Zn": 3.04, "Ba–Zn": 3.25}, "neighbours": {"Ba": "18 Zn at 3.25 to 3.57 Å and 2 Ba at 4.20 Å", "Ca": "18 Zn at 3.04 to 3.46 Å", "Zn1": "8 Zn (4 at 2.58 and 4 at 2.67 Å) and 4 Ca at 3.46 Å [icosahedron]", "Zn2": "8 Zn (4 at 2.72 and 4 at 2.84 Å) and 4 Ba at 3.46 Å [distorted icosahedron]", "Zn3": "9 Zn (6 at 2.58 to 2.65 and 3 at 2.98 to 3.15 Å), 2 Ca at 3.12 Å and 1 Ba at 3.28 Å", "Zn4": "8 Zn (4 at 2.60, 2 at 2.72 and 2 at 3.15 Å), 1 Ca at 3.04 Å and 2 Ba at 3.25 Å", "Zn5": "8 Zn at 2.60 to 2.84 Å, 2 Ca at 3.36 Å and 2 Ba at 3.57 Å [icosahedron]"}, "lowest_mixture_of_other_formulas": [{"formula": "BaZn5", "space_group": "Cmcm", "share_of_atoms": 0.5, "formation_energy_eV_per_atom": -0.26, "structure_is_from": "the Materials Project"}, {"formula": "CaZn5", "space_group": "P6/mmm", "share_of_atoms": 0.5, "formation_energy_eV_per_atom": -0.263, "structure_is_from": "the Materials Project"}], "energy_above_that_mixture_meV_per_atom": 47}, "structure": {"cell": {"a": 4.204, "b": 5.49, "c": 9.55}, "sites": [["Ba", "1a", 0, 0, 0], ["Ca", "1g", 0, 0.5, 0.5], ["Zn", "1d", 0.5, 0, 0.5], ["Zn", "1f", 0.5, 0.5, 0], ["Zn", "2q", 0, 0, 0.3439], ["Zn", "2r", 0, 0.5, 0.1814], ["Zn", "4v", 0.5, 0.2588, 0.2634]], "relaxed_in": "r²SCAN", "before_relaxation": {"source": "a calculated one from the Alexandria database", "space_group": "Pmmm", "cell": {"a": 4.277, "b": 5.592, "c": 9.646}, "sites": [["Ba", "1a", 0, 0, 0], ["Ca", "1g", 0, 0.5, 0.5], ["Zn", "1d", 0.5, 0, 0.5], ["Zn", "1f", 0.5, 0.5, 0], ["Zn", "2q", 0, 0, 0.3439], ["Zn", "2r", 0, 0.5, 0.1801], ["Zn", "4v", 0.5, 0.2598, 0.2645]]}}, "notes_on_the_results": {"notes": ["No lower state came from starting with parallel spins."]}, "run_times": {"relaxation_and_ground_state": ["The learned potential PET-MAD, first guess at the structure, which DFT may not use (12 atoms): 9 s on 4 vCPUs (Intel Xeon).", "r²SCAN single point, 5 runs (12 atoms): from 13 s (150 k-points, light settings) to 29 s (392 k-points) on 4 vCPUs (AMD EPYC), summing to 1.9 min.", "r²SCAN relaxation, 2 runs (12 atoms): 12 s (168 k-points, 5 steps) and 18 s (392 k-points, 4 steps) on 16 vCPUs (AMD EPYC).", "r²SCAN single point with band energies (12 atoms, 210 k-points, bands at 197 k-points): 12 s on 16 vCPUs (AMD EPYC).", "Together these used 19 vCPU-minutes."]}}